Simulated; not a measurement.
{"property": "hyperfine couplings of a paramagnetic defect, as ESR and ENDOR would see them", "host": "monoclinic HfO₂", "formula": "HfO2", "defect": "C on a site of O", "symbol": "C_O", "charge": 3, "spin_S": "1/2", "lies_on": "site 2 of O's 2 kinds (3 Hf at a mean 2.08 Å in the crystal)", "method": "Every coupling is calculated by DFT, and not measured, in the plane-wave PAW program VASP 6.6.1 (a patched build), with the tensors as in Szász, Hornos, Marsman and Gali (Phys. Rev. B 88, 075202). Each is under its method's name: the screened hybrid HSE06; DD-PBE0, an unscreened hybrid with a share of 1/ε∞ = 0.22 of exact exchange (with ε∞ from r²SCAN in our DFT code); the meta-GGA r²SCAN; or the GGA PBEsol. With less exact exchange a trapped carrier tends to spread further. The cell has 144 sites, on r²SCAN's lattice from our DFT code, with the Γ point alone, a cutoff of 400 eV and the PAW files C, Hf_sv and O. The starting structure and the spin came from an earlier search over sites, shapes and spins, in r²SCAN and HSE06 in our DFT code. HSE06 relaxed it at that spin, aiming at forces under 0.05 eV/Å. Each method was then made self-consistent at that one structure and spin, from HSE06's orbitals. The contact term includes VASP's perturbative term for the core's polarisation at C and O, which VASP finds with a GGA's potential in every method. It leaves out the frozen core's polarisation at Hf. No quadrupole coupling is given for Hf, as the field gradient there depends too much on the PAW file or on spin–orbit coupling. The calculation is scalar-relativistic, with no spin–orbit coupling, and so has no g shift and no orbital term. It has no vibrations either. Nuclear spins, moments and abundances are from EasySpin's table, after Stone (IAEA INDC(NDS)-0658 and 0650).", "lab_check": "For nuclei other than transition-metal guests' own, the method passed its check against 73 measured couplings of 45 centres: HSE06's median error in a coupling's size was 7%, with 65 within 30%. DD-PBE0's was 7%, r²SCAN's 10% and PBEsol's 19%. HSE06's median error in 16 measured quadrupole couplings' sizes was 8%, and 58 of 71 centres had the point group of their source's model. Signs weren't checked, and many of the measured values were read from abstracts or from others' tables. Another 8 measured centres have no finished calculation.", "known_error": "In tests in HSE06 on a few centres, the largest coupling of the atom with the most spin changed by up to 7% in a cell twice as large (5 centres, in SiC, AlN, Si₃N₄ and HfO₂), by up to 3% with a higher cutoff and finer grids (9 centres), and by under 1% when relaxed further (10). In the first two of those tests, weaker couplings changed by up to 11% and 6%. All of those were at the Γ point. For five more centres in smaller cells of InGaZnO₄, In₂O₃ and ZnO, three of them at a mean-value point, the higher cutoff and finer grids changed none by over 4%. In narrower gaps the spin reaches further, and the errors are larger: for Se⁺ in Si, in PBEsol, 512 sites on a mesh changed the nearest Si's coupling by about 20%, and a weaker one by over a factor of two. Each PAW file was tested on a few small radicals or free ions, against all-electron X2C in PySCF in the same functional, with the coupling's operator by our own code. Each isotope below has VASP's error in a for the worst test with s-like spin, and for the worst with pure p or d spin, whose a comes from polarisation alone, where there was such a test. Those errors are percentages of the all-electron HSE06 value, and a positive one lies on the side away from zero. With p or d spin, much of r²SCAN's and PBEsol's difference from HSE06 in a is this error in the core's treatment, so b and the atoms' spins compare the functionals more fairly. The field gradients weren't tested in that way. Quadrupole couplings of B, Zn, Ga, Ge and In may be somewhat off. Searching 61 defects again, with three times the random moves, found a lower state at 7 of their 183 stable charges (4%).", "definitions": "Couplings are for H = S·A·I, with the state's whole spin S, and include the sign of the isotope's magnetic moment. The isotropic part a is the contact term. The axial part b is half of the dipolar principal value of largest size, so an axial tensor has a + 2b along its axis and a − b across it. At g = 2, 28.0 MHz splits a line by 1 mT. Vzz is the electric field gradient's principal value of largest size, and η is |Vxx − Vyy|/|Vzz|. In the methods other than HSE06, b and Vzz are from the principal values whose axes lie nearest to HSE06's. An atom's spin is the net spin, in electrons, of all the space that is nearer to it than to any other atom, so a vacancy's is shared among its neighbours. The parts by angular momentum are those within its PAW sphere, which misses much of a diffuse orbital and can take in some of a neighbour's. Places are in Å from the defect's middle. They and the axes are in the Cartesian frame of the primitive cell below. A small v is a vacancy.", "structure_in_HSE06": {"in_words": "One C lies between the sites, with 2 O at 1.38 to 1.40 Å and 3 Hf at 2.31 to 2.63 Å. A 3-fold site of O is empty, 1.04 Å from the C. Of the host's other atoms, these have drawn apart: Hf–O from 2.14 to 3.10 Å.", "atoms_as_element_x_y_z_spin": ["C -0.24 -0.43 0.16 0.55", "O -0.18 -0.59 1.54 0.11", "O -0.42 -1.61 -0.56 0.10", "Hf -1.58 1.53 -0.45 0.05", "Hf 1.08 1.21 1.73 0.00", "Hf 1.68 -1.11 -0.92 0.09", "O 2.52 0.00 0.69 0.02", "O -0.70 2.08 1.41 0.00", "O -2.67 -0.06 0.76 0.02", "O 0.67 -0.38 -2.61 0.00", "O -0.26 2.89 -1.16 0.00", "O -2.15 0.07 -1.87 0.01", "O 2.05 2.60 0.53 0.00", "Hf -2.04 -1.58 2.14 0.01"]}, "spin_on_all_atoms_by_element": {"HSE06": {"C": 0.55, "Hf": 0.16, "O": 0.29}, "DD-PBE0": {"C": 0.54, "Hf": 0.17, "O": 0.29}, "r²SCAN": {"C": 0.54, "Hf": 0.17, "O": 0.29}, "PBEsol": {"C": 0.49, "Hf": 0.18, "O": 0.33}}, "isotopes": {"¹³C": {"I": "1/2", "γ/2π_MHz/T": 10.708, "natural_abundance_percent": 1.07, "tests_on_radicals": {"with s-like spin": {"all_electron_a_in_HSE06_MHz": 288, "VASP's_error_percent": {"HSE06": 1, "r²SCAN": 9, "PBEsol": 5}}, "with pure p spin": {"all_electron_a_in_HSE06_MHz": 83.2, "VASP's_error_percent": {"HSE06": 5, "r²SCAN": 40, "PBEsol": 19}}, "VASP's_error_in_b_in_HSE06_percent": 3}}, "¹⁷⁷Hf": {"I": "7/2", "γ/2π_MHz/T": 1.728, "Q_barn": 3.37, "natural_abundance_percent": 18.6, "tests_on_radicals": {"with pure d spin": "none", "with s-like spin": {"all_electron_a_in_HSE06_MHz": 511, "VASP's_error_percent": {"HSE06": 10, "r²SCAN": 10, "PBEsol": 12}}, "VASP's_error_in_b_in_HSE06_percent": -7}}, "¹⁷O": {"I": "5/2", "γ/2π_MHz/T": -5.774, "Q_barn": -0.0256, "natural_abundance_percent": 0.038, "tests_on_radicals": {"with s-like spin": {"all_electron_a_in_HSE06_MHz": -275, "VASP's_error_percent": {"HSE06": 3, "r²SCAN": 15, "PBEsol": 6}}, "with pure p spin": {"all_electron_a_in_HSE06_MHz": -58.8, "VASP's_error_percent": {"HSE06": 5, "r²SCAN": 69, "PBEsol": 19}}, "VASP's_error_in_b_in_HSE06_percent": 2}}}, "about_the_shells": "No symmetry was imposed on the runs. The approximate point group has those of the crystal's operations that keep the nearby atoms within 0.07 Å (0.2 Å in a flexible network, if its bonds match), and the main spins and their couplings within 15%, in HSE06 or on a mesh if one was run. Spins and tensors are averaged over it, since the supercell and its k-point often have less symmetry than the defect. Where they split like nuclei by more than that, the group found is too low. A shell is the nuclei of one element that lie about as far from the defect's middle and whose principal values match within about 5% of the largest, by symmetry or by chance. Its values are their mean, and its place, neighbours and axis are those of one of them. Only the defect's own atoms, those with the most spin and the most strongly coupled are given, and none that lies nearly as close to the defect's image in the next cell. The values are for one frozen structure, whose spin can be gathered on fewer atoms than ESR finds. A real centre that hops or tunnels between like distortions shows their average, and one on another of the host's sites may differ.", "approximate_point_group": "C1", "shells": [{"nucleus": "¹³C", "count": 1, "role": "the defect's own and the one with the most spin in HSE06", "place_Å": "-0.24 -0.43 0.16", "neighbours": "2 O at 1.38 to 1.40 Å and 3 Hf at 2.31 to 2.63 Å", "spin_on_each_atom": {"HSE06": 0.546, "DD-PBE0": 0.542, "r²SCAN": 0.542, "PBEsol": 0.49}, "spin_in_its_sphere_in_HSE06": {"s": 0.023, "p": 0.298}, "isotropic_a_MHz": {"HSE06": 93.6, "DD-PBE0": 90.8, "r²SCAN": 141, "PBEsol": 71.8}, "core's_part_of_a_in_HSE06_MHz": -66.4, "axial_b_MHz": {"HSE06": 59.9, "DD-PBE0": 59.4, "r²SCAN": 62.2, "PBEsol": 52.4}, "principal_values_in_HSE06_MHz": [213, 34.9, 32.6], "axis_of_b_in_HSE06": "0.97 -0.24 0.01"}, {"nucleus": "¹⁷⁷Hf", "count": 1, "place_Å": "-1.58 1.53 -0.45", "from_the_nearest_atom_with_the_most_spin_Å": 2.45, "neighbours": "6 O at 2.02 to 2.28 Å and 1 C at 2.45 Å", "spin_on_each_atom": {"HSE06": 0.05, "DD-PBE0": 0.051, "r²SCAN": 0.05, "PBEsol": 0.056}, "spin_in_its_sphere_in_HSE06": {"s": 0.002, "p": 0.004, "d": 0.039}, "isotropic_a_MHz": {"HSE06": 60.8, "DD-PBE0": 61.0, "r²SCAN": 55.2, "PBEsol": 60.4}, "axial_b_MHz": {"HSE06": 6.84, "DD-PBE0": 6.9, "r²SCAN": 6.38, "PBEsol": 6.91}, "principal_values_in_HSE06_MHz": [74.5, 54.1, 53.9], "axis_of_b_in_HSE06": "-0.58 0.76 -0.30"}, {"nucleus": "¹⁷O", "count": 1, "place_Å": "-0.18 -0.59 1.54", "from_the_nearest_atom_with_the_most_spin_Å": 1.38, "neighbours": "1 C at 1.38 Å and 2 Hf at 2.20 Å", "spin_on_each_atom": {"HSE06": 0.107, "DD-PBE0": 0.108, "r²SCAN": 0.105, "PBEsol": 0.114}, "spin_in_its_sphere_in_HSE06": {"s": 0.002, "p": 0.078}, "isotropic_a_MHz": {"HSE06": -12.1, "DD-PBE0": -11.3, "r²SCAN": -20.7, "PBEsol": -4.65}, "core's_part_of_a_in_HSE06_MHz": 14.4, "axial_b_MHz": {"HSE06": -18.9, "DD-PBE0": -18.9, "r²SCAN": -18.0, "PBEsol": -18.6}, "principal_values_in_HSE06_MHz": [-50.0, 7.64, 5.9], "axis_of_b_in_HSE06": "0.94 -0.33 0.03", "quadrupole_coupling_eQVzz/h_MHz": {"HSE06": -7.38, "DD-PBE0": -7.36, "r²SCAN": -7.38, "PBEsol": -6.82}, "η_in_HSE06": 0.61}, {"nucleus": "¹⁷O", "count": 1, "place_Å": "-0.42 -1.61 -0.56", "from_the_nearest_atom_with_the_most_spin_Å": 1.4, "neighbours": "1 C at 1.40 Å and 3 Hf at 2.19 to 2.60 Å", "spin_on_each_atom": {"HSE06": 0.095, "DD-PBE0": 0.096, "r²SCAN": 0.094, "PBEsol": 0.1}, "spin_in_its_sphere_in_HSE06": {"s": 0.002, "p": 0.061}, "isotropic_a_MHz": {"HSE06": -10.5, "DD-PBE0": -9.91, "r²SCAN": -19.4, "PBEsol": -4.54}, "core's_part_of_a_in_HSE06_MHz": 11.3, "axial_b_MHz": {"HSE06": -15.6, "DD-PBE0": -15.6, "r²SCAN": -14.7, "PBEsol": -15.2}, "principal_values_in_HSE06_MHz": [-41.7, 6.65, 3.47], "axis_of_b_in_HSE06": "0.98 -0.14 0.17", "quadrupole_coupling_eQVzz/h_MHz": {"HSE06": -7.96, "DD-PBE0": -7.93, "r²SCAN": -7.93, "PBEsol": -7.35}, "η_in_HSE06": 0.63}, {"nucleus": "¹⁷⁷Hf", "count": 1, "place_Å": "1.68 -1.11 -0.92", "from_the_nearest_atom_with_the_most_spin_Å": 2.31, "neighbours": "6 O at 2.06 to 2.19 Å and 1 C at 2.31 Å", "spin_on_each_atom": {"HSE06": 0.092, "DD-PBE0": 0.091, "r²SCAN": 0.091, "PBEsol": 0.093}, "spin_in_its_sphere_in_HSE06": {"s": 0.001, "p": 0.006, "d": 0.077}, "isotropic_a_MHz": {"HSE06": 18.1, "DD-PBE0": 18.1, "r²SCAN": 16.6}, "axial_b_MHz": {"HSE06": 11.1, "DD-PBE0": 11.1, "r²SCAN": 10.6, "PBEsol": 10.5}, "principal_values_in_HSE06_MHz": [40.3, 9.69, 4.34], "axis_of_b_in_HSE06": "-0.31 0.76 0.57"}, {"nucleus": "¹⁷O", "count": 1, "place_Å": "-2.67 -0.06 0.76", "from_the_nearest_atom_with_the_most_spin_Å": 2.52, "neighbours": "4 Hf at 2.12 to 2.28 Å", "spin_on_each_atom": {"HSE06": 0.025, "DD-PBE0": 0.025, "r²SCAN": 0.025, "PBEsol": 0.027}, "spin_in_its_sphere_in_HSE06": {"s": 0.002, "p": 0.014}, "isotropic_a_MHz": {"HSE06": -13.1, "DD-PBE0": -12.9, "r²SCAN": -15.2, "PBEsol": -11.2}, "core's_part_of_a_in_HSE06_MHz": 2.18, "axial_b_MHz": {"HSE06": -3.37, "DD-PBE0": -3.37, "r²SCAN": -3.55, "PBEsol": -3.39}, "principal_values_in_HSE06_MHz": [-19.8, -9.81, -9.65], "axis_of_b_in_HSE06": "0.90 -0.22 -0.39", "quadrupole_coupling_eQVzz/h_MHz": {"HSE06": -1.07, "DD-PBE0": -1.06, "r²SCAN": -1.02, "PBEsol": -0.99}, "η_in_HSE06": 0.48}, {"nucleus": "¹⁷⁷Hf", "count": 1, "place_Å": "-2.04 -1.58 2.14", "from_the_nearest_atom_with_the_most_spin_Å": 2.91, "neighbours": "7 O at 2.07 to 2.20 Å", "spin_on_each_atom": {"HSE06": 0.008, "DD-PBE0": 0.008, "r²SCAN": 0.009, "PBEsol": 0.011}, "spin_in_its_sphere_in_HSE06": {"p": 0.001, "d": 0.006}, "isotropic_a_MHz": {"HSE06": 14.7, "DD-PBE0": 14.9, "r²SCAN": 14.9, "PBEsol": 16.4}, "axial_b_MHz": {"HSE06": 1.73, "DD-PBE0": 1.76, "r²SCAN": 1.66, "PBEsol": 2.04}, "principal_values_in_HSE06_MHz": [18.1, 13.0, 12.9], "axis_of_b_in_HSE06": "0.74 0.66 -0.12"}, {"nucleus": "¹⁷O", "count": 1, "place_Å": "2.50 -2.62 -2.07", "from_the_nearest_atom_with_the_most_spin_Å": 4.16, "neighbours": "4 Hf at 2.07 to 2.30 Å", "spin_on_each_atom": {"HSE06": 0.013, "DD-PBE0": 0.013, "r²SCAN": 0.015, "PBEsol": 0.016}, "spin_in_its_sphere_in_HSE06": {"s": 0.001, "p": 0.009}, "isotropic_a_MHz": {"HSE06": -6.13, "DD-PBE0": -6.02, "r²SCAN": -6.94, "PBEsol": -5.26}, "core's_part_of_a_in_HSE06_MHz": 1.53, "axial_b_MHz": {"HSE06": -2.07, "DD-PBE0": -2.09, "r²SCAN": -2.23, "PBEsol": -2.29}, "principal_values_in_HSE06_MHz": [-10.3, -4.1, -4.01], "axis_of_b_in_HSE06": "0.05 0.91 0.42", "quadrupole_coupling_eQVzz/h_MHz": {"HSE06": 0.8, "DD-PBE0": 0.79, "r²SCAN": 0.79, "PBEsol": 0.7}, "η_in_HSE06": 0.57}], "agreement_between_methods": {"about": "Each is against HSE06. The overlap is 1 − Σ|s − s′|/Σ(|s| + |s′|) over all atoms, and is 1 where their spins are the same. The counts and the mean are over the shells above that have a principal value of 5 MHz or more in HSE06, and the mean is of the changes' sizes, in the principal value whose axis lies nearest to that of HSE06's largest. DD-PBE0 has nearly HSE06's share of exact exchange in this host, so their agreement is little test.", "DD-PBE0": {"overlap_of_the_atoms'_spins": 1.0, "shells_with_the_same_sign_of_a": "8 of 8", "same_strongest_shell": true, "mean_change_in_the_largest_principal_value_percent": 1}, "r²SCAN": {"overlap_of_the_atoms'_spins": 0.99, "shells_with_the_same_sign_of_a": "8 of 8", "same_strongest_shell": true, "mean_change_in_the_largest_principal_value_percent": 12}, "PBEsol": {"overlap_of_the_atoms'_spins": 0.94, "shells_with_the_same_sign_of_a": "8 of 8", "same_strongest_shell": true, "mean_change_in_the_largest_principal_value_percent": 11}}, "host_crystal": {"space_group": "P2_1/c", "primitive_cell_Å": ["5.1136 0.0000 -0.0068", "0.0000 5.1816 0.0000", "-0.8647 0.0000 5.2237"], "supercell_matrix": [[-1, 2, -1], [1, 2, 1], [2, -1, -1]], "nearest_image_Å": 12.4}, "run_times": ["a rough start in PBEsol or PBEsol+U, an HSE06 relaxation, and the couplings in HSE06 and then in the three other methods, in VASP (144 atoms): 9,539 s on 16 vCPUs (AMD EPYC)."]}